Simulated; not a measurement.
{"formula": "Li3NdHo2Se6", "space_group": "C2/m", "property": "band gap", "method": {"name": "HSE06, without phonons or spin–orbit coupling", "program": "our DFT code", "known_error": "In our tests on six semiconductors with 4f electrons in the core, HSE06's gap was narrower than the measured one, mostly an edge of absorption, by 0.35 eV on average and by up to 0.6."}, "notes": ["Real 4f levels can lie within the gap, and absorb light below it.", "Coordinates of k are in the reciprocal axes of the conventional cell.", "The remaining notes are on the crystal's structure and ground state.", "Nd and Ho are calculated as trivalent, with their 4f electrons held in the core, so those moments and levels are left out. Their PAW files are pslibrary's, regenerated with an added f projector that was set by agreement with VASP."], "values": {"band_gap_eV": 2.29, "gap_type": "indirect", "valence_top_at": "Γ", "conduction_bottom_at": "zone-boundary point k = (0, 1, 0)", "least_direct_gap_eV": 2.86, "least_direct_gap_at": "zone-boundary point k = (0.5, 0.5, −0.5)"}, "structure": {"cell": {"a": 7.088, "b": 12.281, "c": 6.914, "beta": 109.94}, "sites": [["Li", "2a", 0, 0, 0], ["Li", "4g", 0, 0.3307, 0], ["Nd", "2d", 0, 0.5, 0.5], ["Ho", "4h", 0, 0.1665, 0.5], ["Se", "4i", 0.2411, 0, 0.7538], ["Se", "8j", 0.2445, 0.1716, 0.248]], "relaxed_in": "r²SCAN", "starting_structure": "a calculated one from the Alexandria database"}, "ground_state": {"method": "r²SCAN", "program": "our DFT code", "energy_above_hull_meV_per_atom": 3, "band_gap_eV": 1.9, "magnetic_order_without_4f_moments": "none"}, "run_times": {"this_property": ["Our DFT code, HSE06 single point with band energies (12 atoms, 36 k-points, bands at 3 k-points): 2.1 min on 16 vCPUs (Intel Xeon)."]}}